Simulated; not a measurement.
{"formula": "MgAl2TiO6", "space_group": "R3", "property": "point defect", "of": {"defect": "Al vacancy", "site": ["Al", "3a", 0, 0, 0.7088]}, "method": {"name": "r²SCAN supercell at one k-point, searched from several starting structures in PBEsol, corrected for its size, and set against HSE06's band edges", "program": "VASP 6.6.1, with our DFT code for the band edges and the permittivity, and pydefect 0.10.1 for the correction", "known_error": "This sort of defect wasn't checked systematically, but donors' levels deeper than 0.1 eV were 0.4 eV from measured ones on average, and anion vacancies' 0.6 eV, and localised holes were up to 0.8 eV too deep; formation energies were 0.5 eV off for Schottky and Frenkel pairs, nearly all in halides, and a like calculation of neutral oxygen vacancies was 0.8 eV off."}, "notes": ["The remaining notes are on the crystal's structure and ground state.", "In a wide-gap oxide of Ti, V, Nb, Ta, Mo or W, the gap in r²SCAN is typically 0 to 15% below the measured edge of absorption, by our tests."], "caution": "Some of these results are doubtful; see the notes after them.", "structure": {"cell": {"a": 4.918, "c": 13.263}, "sites": [["Mg", "3a", 0, 0, 0], ["Al", "3a", 0, 0, 0.2132], ["Al", "3a", 0, 0, 0.7088], ["Ti", "3a", 0, 0, 0.5036], ["O", "9b", 0.03, 0.3474, 0.7814], ["O", "9b", 0.0552, 0.7004, 0.2782]], "relaxed_in": "r²SCAN", "starting_structure": "a calculated one from the Alexandria database"}, "values": {"host_band_gap_eV": 5.24, "stable_charges": [0, -1, -2, -3], "further_charges_may_be_stable": true, "transition_levels": [{"charges": "0/-1", "above_valence_band_eV": 1.28, "below_conduction_band_eV": 3.96}, {"charges": "-1/-2", "above_valence_band_eV": null, "below_conduction_band_eV": null}, {"charges": "-2/-3", "above_valence_band_eV": 2.09, "below_conduction_band_eV": 3.15, "kind": "hole localised at the defect"}], "formation_energy_with_fermi_level_at_valence_band_top_eV": {"0": 5.79, "-1": 7.07, "-2": 8.44, "-3": 10.53}, "formation_energy_with_fermi_level_in_mid_gap_eV": 2.67, "growth_for_these_energies": {"favours_the_defect": "most", "chemical_potentials_from_elements_at_0_K_eV": {"Al": -6.62}, "in_equilibrium_with": ["the phases into which the crystal would decompose, in its place", "O₂ gas at 1000 K and 1 bar", "solid Al₂O₃ from the Materials Project"]}, "opposite_growth": {"chemical_potentials_from_elements_at_0_K_eV": {"Al": -2.57}, "in_equilibrium_with": ["the phases into which the crystal would decompose, in its place", "solid Al₂O₃ from the Materials Project", "solid MgAl₂O₄ from the Materials Project", "solid MgTi₂O₅ from the Materials Project", "solid Mg₁₁Ti₂₅O₆₀ from the Materials Project"], "adds_to_formation_energy_eV": 4.05}, "unpaired_electrons": {"0": 1, "-1": 0, "-2": 1, "-3": 0}, "capture_of_a_carrier": {"charge_before": -2, "captures": "electron", "zero_phonon_line_eV": 3.15, "relaxation_energy_eV": 1.35, "mean_phonon_energy_meV": 64, "huang_rhys_factor": 21.2, "classical_barrier_to_nonradiative_capture_eV": 0.6, "emission_peak_if_radiative_eV": 1.8, "emission_width_at_300_K_eV": 0.75}}, "ground_state": {"method": "r²SCAN", "program": "our DFT code", "energy_above_hull_meV_per_atom": 46, "magnetic_order": "none"}, "notes_on_the_results": {"notes": ["Charges from +1 to −3 were calculated, in a supercell of 80 atoms whose images lie 9.8 Å apart. There, at one mean-value k-point, away from Γ, VASP relaxed 37 defect structures with PBEsol, and then, with r²SCAN, the best at each charge that the defect held. A relaxation stops, often at its first step in the second functional, once it is predicted to gain under 4 meV more in the first or 8 meV in the second, and that gain is counted. One that runs out of steps may have up to 50 meV left. The size correction (after Kumagai and Oba) uses a static permittivity of 13.8 to 15.0 by axis. Of two sites it is on the one that is lowest at a charge of −3, by 0.61 eV in PBEsol. Its other charges were started only there, and on another site its levels may differ.", "Aligned by the mean electrostatic potential, HSE06's valence-band top lies 0.80 eV below r²SCAN's, and its conduction-band bottom 0.55 eV above r²SCAN's, whose gap is 3.89 eV with the supercell's settings. Unless it is said below, a deep level stays put while those edges move, so its depth changes by that edge's shift.", "The level (−1/−2) isn't settled, since if the localised hole comes out too deep, it comes out too near the valence band. The crossing (−1/−3) doesn't depend on that, and lies 1.73 eV above the valence-band top. At the level (−2/−3) the hole is localised on a single O (one with 1 Al, 1 Mg and 1 Ti neighbours). Its energy is taken from the orbital that it empties, in the distorted cell with that orbital filled, since r²SCAN would spread it out, and moves with the valence-band top from r²SCAN to HSE06.", "At a charge of −3, its 6 nearest O (at first 1.90 to 1.95 Å away) move about 0.2 Å outwards. At a charge of −1, one O atom nearby moves 1.0 Å, and then has 1 O at 1.48 Å. At a charge of 0, with one unpaired electron and 71% of the atoms' spin on two O, one O atom nearby moves 1.0 Å, and then has 1 O at 1.36 Å. At a charge of −2 the defect has the localised hole. 76% of its orbital is on one O, with 6% on another O nearby. The first O's bond to Al, of 1.78 Å, lengthens by 0.06 Å, its bond to Ti, of 1.85 Å, lengthens by 0.24 Å, and its bond to Mg, of 1.93 Å, lengthens by 0.04 Å.", "These energies put the crystal 46 meV per atom above its competing phases of other formulas, so it is taken as level with them, which narrows the chemical potentials' range or fixes them.", "At a charge of −2 the defect can capture an electron from the conduction-band bottom, which frees 3.15 eV. The atoms then move, by 2.0 amu^½ Å in mass-weighted distance, and give 1.35 eV to phonons, so the emission peaks at 1.80 eV. Of that relaxation, 0.39 eV is the correction for the cell's size, mostly for the ions' polarisation beyond it. The motion and its forces are only those within the cell. By the forces that set off that motion, the phonons' mean energy is 64 meV, and so the Huang–Rhys factor is 21. That makes the band 0.69 eV wide at half its height in the cold, and 0.75 eV at 300 K. The two states' parabolas cross 0.60 eV up, which is the classical barrier to capture without light. Any error in HSE06's gap passes into these energies. Stiff modes rule the phonons' mean energy, so the Huang–Rhys factor is a lower bound. The electron is taken from its band's edge, though by this method it first traps itself in this crystal, by 0.86 eV, which would lower the zero-phonon line by as much. In our tests in GaN, this method's emission peaks were 0.15 to 0.9 eV too low.", "At a charge of −1 or above, the vacancy's holes can bond the anions around it in many ways. So further starting structures brought those anions together, or moved one towards the empty site. The most promising new structures, if any, were also relaxed in r²SCAN, and count where it finds them clearly lower. A still lower one isn't ruled out. At a charge of +1, r²SCAN's own state would be stable. It is left out, since this method can't put a further hole's energy on the same footing as the trapped first one's, so the defect may well turn positive.", "These further numbers aren't settled. A state at a charge of +1 isn't counted, since this method can't put a further, loosely held hole on the same footing as the trapped first one. If it is counted, then by r²SCAN's own states, at +1, 0, −1, −2 and −3, without the trapped one, (+1/0) lies 1.09 eV above the valence-band top.", "With the Fermi level at the valence-band top, Ti on Al's site and a distant vacancy of Ti together cost 0.6 eV less, so there this vacancy may turn into such a pair. With the Fermi level at the valence-band top, Mg on Al's site and a distant vacancy of Mg together cost 2.5 eV less, so there this vacancy may turn into such a pair. By this method a hole also traps itself in the perfect crystal, by 0.71 eV, so no more than the rest of its depth binds it to the defect.", "These numbers aren't settled, and are only for information. Counted from the valence-band top, the runs put the level (−1/−2) at 1.38 eV.", "O₂ is taken as no richer than at 1000 K and 1 bar, and all else is at 0 K. With the Fermi level less than 1.73 eV below the conduction-band bottom its energy is below zero, so it would form until it had pushed the Fermi level back.", "The size correction reaches 2.0 eV, so the energy at a charge of −3 is less sure. The charge −1 is stable by only 0.05 eV, which is within this method's error, so it may not be stable at all. Only the nearest neighbours are listed, so longer bonds may be left out. In such a compound of Ti, HSE06's gap may be too wide as well as too narrow, and the levels' depths err with it. The edges' error also passes into the formation energies of charged states, and of those with a shallow or localised carrier."]}, "run_times": {"this_property": ["Our DFT code, r²SCAN single point (10 atoms, 100 k-points): 6 s on 4 vCPUs (Intel Xeon).", "Our DFT code, HSE06 single point with band energies (10 atoms, 4×4×4 k-mesh, bands at 2 k-points): 18 s on 16 vCPUs (Intel Xeon).", "Our DFT code, r²SCAN single point with band energies (10 atoms, 6×6×6 k-mesh, bands at 4 k-points): 11 s on 4 vCPUs (Intel Xeon).", "Our DFT code, r²SCAN DFPT Γ-point phonons, permittivity and Born charges with their ground state (10 atoms, 100 k-points, further k-points of its own for the field's response): 15 s on 16 vCPUs (Intel Xeon).", "pydefect, finite-size charge corrections, 43 runs: 2 to 4 s each on 4 vCPUs, summing to 1.7 min.", "Its runs, timed or not, include those on the perfect crystal, and any on an element, but not those behind its hull of competing phases."]}}